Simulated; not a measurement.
{"formula": "AgRuF6", "space_group": "F-43m", "property": "Bader charges", "method": {"name": "r²SCAN, with Bader's analysis of the density", "program": "our DFT code", "known_error": "In our tests on over 100 crystals, our DFT code's and VASP's mean charges of an element differed by 0.01 e in the median, and by about 0.3 e at most, in perchlorates, where our DFT code's match a calculation with all the electrons."}, "notes": ["A Bader charge is not an oxidation state: in a salt it's usually smaller, and in an alloy it also counts how the atoms share the space.", "Our own script averages the atoms' charges, and gives any maximum of the density on a bond between two like atoms of a non-metal or metalloid to those atoms.", "The remaining notes are on the crystal's structure and ground state.", "r²SCAN can choose the wrong magnetic order, or give one to a crystal that really has none."], "caution": "The crystal's structure or ground state is in some doubt; see the notes after the results.", "structure": {"cell": {"a": 7.846}, "sites": [["Ag", "4a", 0, 0, 0], ["Ru", "4c", 0.25, 0.25, 0.25], ["F", "24g", 0.488, 0.25, 0.25]], "relaxed_in": "r²SCAN", "starting_structure": "a calculated one from the Open Quantum Materials Database"}, "values": {"mean_charges_e": {"Ag": 0.88, "Ru": 2.5, "F": -0.56}, "mean_basin_volumes_Å3": {"Ag": 19.1, "Ru": 9.1, "F": 14.4}}, "ground_state": {"method": "r²SCAN", "program": "our DFT code", "energy_above_hull_meV_per_atom": 69, "magnetic_order": "antiferromagnetic"}, "notes_on_the_results": {"notes": ["The basins leave out 5% of the cell, where the density is under 0.001 electrons per bohr³.", "The remaining notes are on the crystal's structure and ground state.", "The crystal lies 69 meV per atom above another structure of this formula, one from Alexandria in space group R-3.", "In its magnetic order, a distortion strains the crystal by up to 0.2%, which is averaged out in the structure that is given.", "Without a U, the gap in r²SCAN of a compound with moments on an open d shell can be several times too narrow.", "The ground state leaves out spin–orbit coupling, which is strong on Ru, and can change or remove the moments, and with them the order and any gap."]}, "run_times": {"this_property": ["Our DFT code, r²SCAN single point with Bader charges (16 atoms, 216 k-points, spin-polarised): 51 s on 16 vCPUs (Intel Xeon)."]}}